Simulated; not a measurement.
{"formula": "Y2GaSe", "space_group": "R-3m", "property": "electric field gradients and quadrupole couplings", "method": {"name": "r²SCAN", "program": "dft", "known_error": "In our tests on 74 crystals, 83 quadrupole couplings of various elements lay typically 10% from the measured ones, and within 25% four times in five, though small ones can be far off."}, "notes": ["The gradients are for atoms at rest. Vzz is the tensor's principal value of largest size. A coupling is the size of eQVzz/h, for the isotope's tabulated quadrupole moment Q (Stone, IAEA, INDC(NDS)-0833, 2021)."], "caution": "Some of these results are doubtful; see the notes after them.", "structure": {"cell": {"a": 3.969, "c": 21.841}, "sites": [["Y", "6c", 0, 0, 0.2493], ["Ga", "3a", 0, 0, 0], ["Se", "3b", 0, 0, 0.5]], "relaxed_in": "r²SCAN", "starting_structure": "a calculated one from the Alexandria database"}, "values": {"sites": {"Y": {"Vzz_1e21_V_per_m2": 0.07, "asymmetry": 0.0}, "Ga": {"Vzz_1e21_V_per_m2": -12.2, "asymmetry": 0.0, "Vzz_axis": "along c", "isotope": "69Ga", "quadrupole_coupling_size_MHz": 50.4, "highest_NQR_line_MHz": 25.2}, "Se": {"Vzz_1e21_V_per_m2": -0.32, "asymmetry": 0.0}}}, "ground_state": {"method": "r²SCAN", "program": "dft", "energy_above_hull_meV_per_atom": 71, "magnetic_order": "none"}, "notes_on_the_results": {"notes": ["By Löwdin's projections, Ga's p orbital along the axis of Vzz holds 1.04 electrons, and the two across it 0.74 each on average. These counts move charge from anions to cations, so they compare only between sites with like neighbours, and to about 0.03 electron. In our tests such counts followed large changes of a gradient, but not always those of about 10%.", "At Y and Se, a coarser mesh of k-points may change the gradient by up to a quarter, or by 0.04 × 10²¹ V/m² where it is small.", "The remaining notes are on the crystal's structure and ground state.", "The crystal lies 71 meV per atom above another structure of this formula, one from Alexandria in space group Cmcm."]}, "run_times": {"this_property": ["r²SCAN single point with electric field gradients, 2 runs (4 atoms): 13 s (4,624 k-points) and 27 s (10,976 k-points) on 16 vCPUs (Intel Xeon).", "r²SCAN single point (4 atoms, 2,646 k-points): 39 s on 4 vCPUs (Intel Xeon).", "Together these used 13 vCPU-minutes."]}}